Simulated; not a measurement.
{"formula": "MnPdS4", "space_group": "Imma", "property": "relaxed structure and formation energy", "method": {"name": "r²SCAN", "program": "dft", "known_error": "On compounds other than oxides and halides in our tests, it missed measured formation enthalpies by 0.06 eV per atom and volumes by 1.6% on average. Its competing phases and elements may have used any of our builds. Put on one zero, their energies agreed within 0.13 meV per atom in nine of ten, but about one magnetic run in fifty ended in another state."}, "notes": ["A learned potential took the relaxation's first steps, and DFT finished it. No distortion of lower symmetry was looked for, except any that an order of spins or orbitals brings, so the crystal may be unstable against one.", "The hull is built from a list of measured and predicted phases of these elements, in the same method. Most of those were relaxed by a learned potential and then loosely by DFT, which in a few left the potential's cell as it was.", "In our tests the cohesive energies of 22 transition metals missed by 0.4 eV per atom on average, and a compound carries its elements' errors in proportion.", "A label such as S1 counts that element's sites, in the structure's order.", "Our list of phases has no other structure of this formula, so none was compared.", "Its gap is called direct or indirect in the zone of the magnetic cell, which is twice as large as the crystal's primitive cell and folds its bands.", "r²SCAN can choose the wrong magnetic order, or give one to a crystal that really has none."], "caution": "Some of these results are doubtful; see the notes after them.", "values": {"formation_energy_eV_per_atom": -0.498, "energy_above_hull_meV_per_atom": 65, "cohesive_energy_eV_per_atom": 3.69, "band_gap_eV": 0.26, "gap_is_direct": false, "least_direct_gap_eV": 0.4, "density_g_per_cm3": 4.13, "volume_Å3_per_atom": 19.39, "magnetic_order": "antiferromagnetic", "kind_of_order_is_decided_in_this_method": true, "net_moment_μB_per_formula_unit": 0.0, "dimensions_of_bonding": 3, "is_polar": false, "nearest_neighbours_Å": {"Mn–S": 2.34, "Pd–S": 2.39}, "neighbours": {"Mn": "6 S at 2.34 Å [MnS₆ octahedron]", "Pd": "6 S (4 at 2.39 and 2 at 2.40 Å) [PdS₆ octahedron, angles 84 to 96°]", "S1": "2 Mn at 2.34 Å and 1 Pd at 2.40 Å", "S2": "1 Mn at 2.34 Å and 2 Pd at 2.39 Å"}, "shortest_distances_of_other_pairs_Å": {"Mn–Mn": 3.38, "Mn–Pd": 3.45, "Pd–Pd": 3.54}, "lowest_mixture_of_other_formulas": [{"formula": "MnS2", "space_group": "P-3m1", "share_of_atoms": 0.5, "formation_energy_eV_per_atom": -0.782, "structure_is_by_analogy": true}, {"formula": "PdS2", "space_group": "Pbca", "share_of_atoms": 0.5, "formation_energy_eV_per_atom": -0.344, "structure_is_from": "the Materials Project"}], "energy_above_that_mixture_meV_per_atom": 65}, "structure": {"cell": {"a": 6.765, "b": 7.076, "c": 9.72}, "sites": [["Mn", "4c", 0.25, 0.25, 0.25], ["Pd", "4a", 0, 0, 0], ["S", "8h", 0, 0.0206, 0.2462], ["S", "8i", 0.2374, 0.25, 0.0093]], "relaxed_in": "r²SCAN", "before_relaxation": {"source": "a calculated one from the Alexandria database", "space_group": "Imma", "cell": {"a": 6.729, "b": 7.206, "c": 9.763}, "sites": [["Mn", "4c", 0.25, 0.25, 0.25], ["Pd", "4a", 0, 0, 0], ["S", "8h", 0, 0.0242, 0.2466], ["S", "8i", 0.2374, 0.25, 0.0112]]}}, "notes_on_the_results": {"notes": ["Through its 6 S, Mn shares edges with 2 Mn and 4 Pd. Through its 6 S, Pd shares edges with 4 Mn and 2 Pd.", "The formation energy is relative to antiferromagnetic δ-Mn (lower in r²SCAN than its usual form), fcc Pd (ferromagnetic in r²SCAN, unlike the real metal; the moments lower that metal by about 10 meV per Pd atom) and orthorhombic S₈.", "Calculated moments can open a gap as narrow as this crystal's in one that is really a metal, as r²SCAN's do in TaSe₂, though a real gap may also be wider."]}, "run_times": {"relaxation_and_ground_state": ["The learned potential PET-OMat, first guess at the structure, which DFT may not use (12 atoms): 8 s on 4 vCPUs (AMD EPYC).", "r²SCAN single point, 2 runs (12 atoms): 12 s (192 k-points, light settings) and 15 s (48 k-points, spin-polarised) on 4 vCPUs (AMD EPYC).", "r²SCAN single point, 12 runs (spin-polarised): from 8 s (12 atoms, 6×6×6 k-mesh, light settings) to 36 s (24 atoms, 96 k-points, light settings) on 16 vCPUs (AMD EPYC), summing to 3.5 min.", "r²SCAN relaxation (12 atoms, 192 k-points, spin-polarised, 5 steps): 18 s on 16 vCPUs (AMD EPYC).", "r²SCAN single point with band energies, 3 runs (24 atoms, 90 k-points, spin-polarised): from 30 s (bands at 7 k-points) to 54 s (bands at 73 k-points) on 16 vCPUs (AMD EPYC), summing to 1.9 min.", "Together these used 94 vCPU-minutes."]}}